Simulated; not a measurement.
{"what": "The passage of one Cu atom through graphene with a single C vacancy, at 2% biaxial tension.", "series": ["Metals through graphene with a single C vacancy, at 2% biaxial tension (the metal changes)", "Cu through graphene with a single C vacancy, under biaxial tension (the strain changes)"], "method": "Plane-wave PAW DFT in our DFT code, with a smooth cutoff about 450 eV, Gaussian smearing of 0.05 eV, a dipole correction and a search for lower electronic states at each minimum and top. Structures, and every value that names no other method, are from r²SCAN+rVV10 on a shifted 2×2 k-mesh, at its own lattice constant. The values of HSE06+rVV10, rev-vdW-DF2, RPBE are single points at those structures, and not their own minima or saddles. HSE06's rVV10 has our DFT code's own fitted damping. RPBE has no dispersion. Each value under energies includes the change that r²SCAN+rVV10 gave on a shifted 4×4 k-mesh. The periodic cell is neutral, with one guest, and the sheet free-standing, with no substrate, metal film or field. Energies are static, with no zero-point or thermal terms, and with collinear spin and no spin–orbit coupling.", "search": "The learned potential PET-MAD-S 1.6 proposed the structures: it dropped the atom on up to ten spots of each face (or of one, where they're alike) and put it at 16 random places in the sheet, all within 2.3 Å of the defect's middle, and relaxed 5 ways through, of which 1 had its minima relaxed in DFT. The minima and tops given here were then relaxed in r²SCAN+rVV10, with every atom free and the cell fixed, the tops by a climbing elastic band. The atom was also dropped into the widest channel in r²SCAN+rVV10 itself. The path is the lowest over all those hops, which may be joined through copies by symmetry. Hops that looked far lower than the highest weren't climbed. No path was tried on which the atom stays behind in place of one of the sheet's, so a lower route may exist. The landings and the path were chosen on the coarser k-mesh. In choosing the deepest minimum, one more within 0.15 eV of the lowest was also compared on the finer one.", "lab_check": "The barriers are unchecked, as we found no measured one for a metal's passage through a known opening. Against related measurements, mostly on supported sheets or bulk crystals, r²SCAN+rVV10 missed two of our marks. Taking a top under the free atom's energy plus 0.3 eV as passable, it gave 4 of 5 reported outcomes (3 of them inferred with DFT's help), but not the only one that was blocked, Au at bilayer silica. For K on graphene it gave a binding 46% (0.46 eV) stronger, and a height just over 7% lower, than those on graphite, against marks of 25% and 7%. It met our marks on 6 bond lengths in graphene's holes (1.2% off on average; 4 are EXAFS fits of N-doped carbon powders) and on adatoms' sites and magnetism (5 of 6 right, but not Co's site).", "known_errors": "The search can miss a lower path or minimum. A second one, with other random starts and twice the effort, moved 5 of 58 random cases' barriers by over 0.1 eV: one down by 0.4 eV (53%), and four up by 8 to 14%. Another learned potential led DFT to a barrier over 0.1 eV lower in 2 of 27 (by 4 to 5%), and to such a deeper minimum in 1 of 28 (by 7% of its binding). Cells about twice as large moved 10 barriers by 0.05 eV on average (1.5% of their mean, but 45% of the smallest), and their binding energies by up to 7%, though the cases that depend most on the k-mesh weren't among them. In 4 cases VASP, on the same structures, differed by up to 0.02 eV in the barrier (at most 8%) and up to 0.13 eV in the binding energy (29% of that one).", "definitions": "A minimum counts if the guest has pulled none of the sheet's atoms from its place and lies within 3.1 Å of the defect's axis, or else only where no other was found. A landing is the lowest such one that an atom dropped from that side relaxed into, which can lie within the sheet, or at which the proposed paths stopped at over 0.5 Å from the middle on that side, if the way from there has the same top. A barrier is the path's top over that landing, so it leaves out the energy to get away again afterwards. The binding energy is the free atom's and the empty sheet's, less that of the deepest minimum that counts, which needn't lie on the path. A height is over the sheet's middle plane, as that lies about the atom. The solid metal is fcc Cu.", "empty_sheet": {"cell": "C71", "unstrained_lattice_constant_A": 2.455, "faces_are_alike": true, "widest_straight_channel_radius_to_the_nuclei_A": 1.55, "buckling_A": 0.01, "cell_moment_muB": {"r²SCAN+rVV10": 2.0, "HSE06+rVV10": 2.0, "rev-vdW-DF2": 2.0, "RPBE": 2.0}, "work_function_of_the_upper_face_eV": 4.54, "about": "This is the lowest form that was found from starts near the plain cut. One whose atoms have hopped to other sites could be lower.", "largest_move_as_the_opening_relaxed_A": 0.15}, "free_atom_moment_muB": {"r²SCAN+rVV10": 1.0, "HSE06+rVV10": 1.0, "rev-vdW-DF2": 1.0, "RPBE": 1.0}, "outcome": "In r²SCAN+rVV10 the cell's moment is 3 μB at the upper landing and 1 at the top, so the barrier assumes that the spin changes freely on the way. In r²SCAN+rVV10 the opening holds the atom 3.9 eV more tightly than the perfect sheet does, so getting away costs more than passing.", "energies": {"barrier_from_above_eV": {"r²SCAN+rVV10": 1.11, "HSE06+rVV10": 1.27, "rev-vdW-DF2": 1.07, "RPBE": 1.22}, "binding_energy_eV": {"r²SCAN+rVV10": 4.59, "HSE06+rVV10": 4.2, "rev-vdW-DF2": 4.1, "RPBE": 3.43}, "top_over_the_free_atom_eV": {"r²SCAN+rVV10": -3.48, "HSE06+rVV10": -2.92, "rev-vdW-DF2": -3.04, "RPBE": -2.21}, "deepest_minimum_over_the_solid_metal_eV": {"r²SCAN+rVV10": -0.45}, "top_over_the_solid_metal_eV": {"r²SCAN+rVV10": 0.66}, "deepest_minimum_over_an_adatom_on_the_perfect_sheet_eV": {"r²SCAN+rVV10": -3.9, "HSE06+rVV10": -3.89, "rev-vdW-DF2": -3.66, "RPBE": -3.48}, "top_over_an_adatom_on_the_perfect_sheet_eV": {"r²SCAN+rVV10": -2.79, "HSE06+rVV10": -2.62, "rev-vdW-DF2": -2.59, "RPBE": -2.26}}, "agreement": {"barrier_from_above": "The 4 functionals span 0.20 eV (18% of r²SCAN+rVV10's value), and agree on the sign.", "binding_energy": "The 4 functionals span 1.16 eV (25% of r²SCAN+rVV10's value), and agree on the sign.", "top_over_the_free_atom": "The 4 functionals span 1.27 eV (36% of r²SCAN+rVV10's value), and agree on the sign."}, "rates": {"about": "log₁₀ of the passages a second of an atom at the upper landing, by Arrhenius's law with an assumed, and not calculated, attempt frequency of 10¹³ per second. It leaves out getting away on the far side, and the atom's leaving by easier ways.", "at_100_C": {"r²SCAN+rVV10": -2.0, "HSE06+rVV10": -4.2, "rev-vdW-DF2": -1.5, "RPBE": -3.5, "spread_in_decades": 2.7}, "at_400_C": {"r²SCAN+rVV10": 4.7, "HSE06+rVV10": 3.5, "rev-vdW-DF2": 5.0, "RPBE": 3.9, "spread_in_decades": 1.5}}, "landing_from_above": {"height_A": 1.01, "nearest_neighbours_A": {"C": [1.85, 1.85, 1.85]}, "guest_hirshfeld_moment_muB": 0.84, "guest_bader_charge_e": 0.65, "largest_move_of_a_sheet_atom_A": 0.32, "cell_moment_muB": {"r²SCAN+rVV10": 3.0, "HSE06+rVV10": 3.0, "rev-vdW-DF2": 2.19, "RPBE": 2.59}, "work_function_of_the_upper_face_eV": 4.34}, "top_of_the_path": {"height_A": 0.0, "nearest_neighbours_A": {"C": [1.74, 1.74, 1.76]}, "guest_hirshfeld_moment_muB": 0.49, "guest_bader_charge_e": 0.62, "largest_move_of_a_sheet_atom_A": 0.38, "cell_moment_muB": {"r²SCAN+rVV10": 1.0, "HSE06+rVV10": 1.0, "rev-vdW-DF2": 1.0, "RPBE": 1.0}, "work_function_of_the_upper_face_eV": 4.55, "energy_of_bending_the_sheet_alone_eV": 1.03}, "path": {"about": "From above to below, in r²SCAN+rVV10, without the finer mesh. Energies count from the landing from above, and the images' include the smearing's entropy.", "steps": [{"minimum_eV": 0.0, "height_A": 1.01, "nearest_neighbours_A": {"C": [1.85, 1.85, 1.85]}}, {"hop": "climbed", "top_eV": 1.11, "images_height_A": [1.01, 0.84, 0.0, -0.85, -1.01], "images_eV": [0.0, 0.16, 1.11, 0.21, 0.0], "images_cell_moment_muB": [3.0, 1.0, 1.0, 1.0, 3.0]}, {"minimum_eV": 0.0, "height_A": -1.01, "nearest_neighbours_A": {"C": [1.85, 1.85, 1.85]}}], "crosses_this_far_from_the_axis_A": 0.0}, "structures": {"about": "Cartesian positions in Å, from r²SCAN+rVV10, of the guest and of 24 of the sheet's atoms about its way.", "cell": [[15.023, 0.0, 0.0], [-7.512, 13.01, 0.0], [0.0, 0.0, 14.0]], "empty": ["C 1.31 -0.76 0.00", "C -1.23 2.18 0.00", "C 0.05 1.59 0.00", "C -1.24 3.63 0.00", "C 1.23 -2.16 0.00", "C 2.50 -2.89 0.00", "C 2.49 0.01 0.00", "C 3.75 -0.72 0.00", "C 1.28 2.21 0.00", "C 2.52 1.47 0.00", "C 0.01 4.36 0.00", "C 1.27 3.66 0.00", "C 3.75 -2.16 0.00", "C 3.76 2.17 0.00", "C -3.77 -0.74 0.00", "C -3.77 -2.18 0.00", "C -2.53 -2.93 0.00", "C -2.50 -0.02 0.00", "C -1.35 -0.83 0.00", "C -3.74 2.16 0.00", "C -2.49 1.44 0.00", "C 0.00 -4.34 0.00", "C -1.28 -2.21 0.00", "C -0.01 -2.92 0.00"], "landing_from_above": ["Cu 0.00 0.00 1.16", "C 1.42 -0.82 0.30", "C -1.27 2.23 0.11", "C 0.00 1.64 0.28", "C -1.27 3.66 0.00", "C 1.30 -2.21 0.13", "C 2.54 -2.93 0.02", "C 2.56 -0.02 0.13", "C 3.80 -0.73 0.01", "C 1.27 2.23 0.12", "C 2.52 1.46 0.10", "C 0.00 4.36 -0.02", "C 1.27 3.66 0.00", "C 3.78 -2.18 0.00", "C 3.76 2.17 0.01", "C -3.80 -0.73 0.00", "C -3.78 -2.18 -0.01", "C -2.54 -2.93 0.01", "C -2.56 -0.02 0.12", "C -1.42 -0.82 0.29", "C -3.76 2.17 0.01", "C -2.52 1.45 0.09", "C 0.00 -4.34 0.02", "C -1.30 -2.21 0.13", "C 0.00 -2.91 0.11"], "top_of_the_path": ["Cu 0.00 -0.02 0.03", "C 1.52 -0.84 0.29", "C -1.28 2.23 -0.15", "C 0.01 1.69 -0.36", "C -1.27 3.67 -0.06", "C 1.32 -2.22 0.15", "C 2.56 -2.94 0.06", "C 2.61 -0.01 0.10", "C 3.84 -0.74 0.04", "C 1.28 2.24 -0.14", "C 2.54 1.46 -0.02", "C 0.00 4.37 -0.06", "C 1.27 3.67 -0.06", "C 3.80 -2.19 0.04", "C 3.77 2.18 -0.02", "C -3.84 -0.74 0.02", "C -3.80 -2.19 0.02", "C -2.56 -2.94 0.04", "C -2.62 -0.01 0.07", "C -1.52 -0.85 0.21", "C -3.77 2.17 -0.03", "C -2.53 1.46 -0.05", "C 0.00 -4.34 0.06", "C -1.32 -2.23 0.12", "C 0.00 -2.91 0.13"]}, "run_times": ["relaxation with r²SCAN+rVV10 in our DFT code (2 atoms): 4 s on 8 vCPUs (AMD EPYC).", "starting structures, relaxed by the learned potential PET-MAD-S 1.6 (71 atoms): 61 s on 4 vCPUs (AMD EPYC).", "r²SCAN+rVV10 relaxations in our DFT code, with searches for lower electronic states, 17 runs (71 to 72 atoms): 140 to 906 s each on 16 vCPUs (AMD EPYC, Intel Xeon).", "a search for resting places and paths, by the learned potential PET-MAD-S 1.6 (72 atoms): 471 s on 8 vCPUs (AMD EPYC).", "r²SCAN+rVV10 climbing elastic band in our DFT code, with a search for lower electronic states at its top, 2 runs (72 atoms): 609 to 997 s each on 16 vCPUs (AMD EPYC).", "single points in our DFT code, with searches for lower electronic states, by r²SCAN+rVV10, rev-vdW-DF2, RPBE, 5 runs (1 to 72 atoms): 31 to 1,164 s each on 16 vCPUs (AMD EPYC, Intel Xeon 6975P-C).", "HSE06+rVV10 single point in our DFT code, started from r²SCAN+rVV10's, with searches for lower electronic states, 4 runs (1 to 72 atoms): 22 to 46 s each on one H200.", "single points in our DFT code, with searches for lower electronic states, by r²SCAN+rVV10 (71 atoms): 188 s on 16 vCPUs (AMD EPYC).", "r²SCAN+rVV10 relaxation of the solid metal in our DFT code (1 atoms): 8 s on 8 vCPUs (AMD EPYC)."]}